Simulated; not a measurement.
{"formula": "Y2Pt3GaSn4", "space_group": "P-4m2", "property": "relaxed structure and formation energy", "method": {"name": "r²SCAN", "program": "our DFT code", "known_error": "On alloys and other crystals with few anions or none in our tests, it missed measured formation enthalpies by 0.05 eV per atom and volumes by 1.5% on average. Its competing phases and elements may have used any of our builds. Put on one zero, their energies agreed within 0.13 meV per atom in nine of ten, but about one magnetic run in fifty ended in another state."}, "notes": ["The values with spin–orbit coupling rest on a further run, with no atom moved. All the others leave it out. In our tests on six compounds, our DFT code and VASP differed by 0.01 eV per atom on average in the coupling's effect on the formation energy.", "The hull is built from a list of measured and predicted phases of these elements, in the same method. Most of those were relaxed by a learned potential and then loosely by DFT, which in a few left the potential's cell as it was.", "In our tests the cohesive energies of 22 transition metals missed by 0.4 eV per atom on average, and a compound carries its elements' errors in proportion.", "The states at the Fermi level are averaged over about 0.1 eV.", "A label such as Pt1 counts that element's sites, in the structure's order.", "Our list of phases has no other structure of this formula, so none was compared.", "r²SCAN puts grey tin, the reference for Sn, about 0.1 eV per atom too far below white tin, the metal (against the real difference in Mehl et al., arXiv:2010.07168). So a metal's formation energy can be about 0.1 eV too high for each Sn atom, as our fit to measured intermetallics also finds, with a wide scatter. That changes its energy above the hull only where elemental Sn is a competing phase."], "structure": {"cell": {"a": 4.31, "c": 11.662}, "sites": [["Y", "2g", 0, 0.5, 0.2437], ["Pt", "1a", 0, 0, 0], ["Pt", "2g", 0, 0.5, 0.6405], ["Ga", "1b", 0.5, 0.5, 0], ["Sn", "1c", 0.5, 0.5, 0.5], ["Sn", "1d", 0, 0, 0.5], ["Sn", "2g", 0, 0.5, 0.8602]], "relaxed_in": "r²SCAN", "before_relaxation": {"source": "a guess, made by putting other elements into a known structure and scaling its cell", "space_group": "P-4m2", "cell": {"a": 4.538, "c": 10.526}, "sites": [["Y", "2g", 0, 0.5, 0.253], ["Pt", "1a", 0, 0, 0], ["Pt", "2g", 0, 0.5, 0.6181], ["Ga", "1b", 0.5, 0.5, 0], ["Sn", "1c", 0.5, 0.5, 0.5], ["Sn", "1d", 0, 0, 0.5], ["Sn", "2g", 0, 0.5, 0.8623]]}}, "values": {"formation_energy_eV_per_atom": -0.727, "energy_above_hull_meV_per_atom": 145, "cohesive_energy_eV_per_atom": 4.84, "band_gap_eV": 0.0, "states_at_fermi_level_per_eV_per_atom": 0.24, "unenhanced_sommerfeld_coefficient_mJ_per_K2_per_mol_of_atoms": 0.56, "density_g_per_cm3": 10.02, "volume_Å3_per_atom": 21.66, "magnetic_order": "none", "formation_energy_with_spin_orbit_eV_per_atom": -0.709, "band_gap_with_spin_orbit_eV": 0.0, "states_at_fermi_level_with_spin_orbit_per_eV_per_atom": 0.23, "dimensions_of_bonding": 3, "is_polar": false, "nearest_neighbours_Å": {"Pt–Sn": 2.56, "Ga–Sn": 2.7, "Y–Sn": 3.28}, "neighbours": {"Y": "8 Sn (4 at 3.28 and 4 at 3.68 Å), 6 Pt (4 at 3.33 and 2 at 3.57 Å) and 2 Ga at 3.57 Å", "Pt1": "4 Sn at 2.70 Å, 4 Ga at 3.05 Å and 4 Y at 3.57 Å", "Pt2": "5 Sn (1 at 2.56 and 4 at 2.71 Å) and 4 Y at 3.33 Å", "Ga": "4 Sn at 2.70 Å, 4 Pt at 3.05 Å and 4 Y at 3.57 Å", "Sn1 and Sn2": "4 Pt at 2.71 Å, 4 Sn at 3.05 Å and 4 Y at 3.68 Å [distorted cuboctahedron]", "Sn3": "3 Pt (1 at 2.56 and 2 at 2.70 Å), 2 Ga at 2.70 Å and 4 Y at 3.28 Å"}, "lowest_mixture_of_other_formulas": [{"formula": "YPtSn", "space_group": "P-62m", "share_of_atoms": 0.525, "formation_energy_eV_per_atom": -1.183, "structure_is_by_analogy": true}, {"formula": "PtSn2", "space_group": "Fm-3m", "share_of_atoms": 0.225, "formation_energy_eV_per_atom": -0.438, "structure_is_from": "the Materials Project"}, {"formula": "YPt2Ga4", "space_group": "Pnma", "share_of_atoms": 0.175, "formation_energy_eV_per_atom": -0.869, "structure_is_from": "Alexandria"}, {"formula": "Sn", "share_of_atoms": 0.075}], "energy_above_that_mixture_meV_per_atom": 145}, "notes_on_the_results": {"notes": ["DFT reaches this structure both by itself and after a learned potential has taken the relaxation's first steps. No distortion of lower symmetry was looked for, except any that an order of spins or orbitals brings, so the crystal may be unstable against one.", "The formation energy is relative to hcp Y (ferromagnetic in r²SCAN, unlike the real metal; the moments lower that metal by about 40 meV per Y atom), fcc Pt, α-Ga and grey Sn.", "No lower state came from starting with parallel spins."]}, "run_times": {"relaxation_and_ground_state": ["The learned potential PET-MAD, first guess at the structure, which DFT may not use (10 atoms): 15 s on 4 vCPUs (AMD EPYC).", "Our DFT code, r²SCAN single point, 6 runs (10 atoms): from 12 s (144 k-points, light settings) to 29 s (384 k-points) on 4 vCPUs (AMD EPYC), summing to 2.0 min.", "Our DFT code, r²SCAN relaxation, 2 runs (10 atoms): 16 s (196 k-points, 7 steps) and 17 s (384 k-points, 5 steps) on 16 vCPUs (AMD EPYC).", "Our DFT code, r²SCAN relaxation, 2 runs (10 atoms): 26 s (100 k-points, 4 steps) and 34 s (72 k-points, 8 steps) on 4 vCPUs (AMD EPYC).", "Our DFT code, r²SCAN single point with band energies (10 atoms, 196 k-points, bands at 121 k-points): 14 s on 16 vCPUs (AMD EPYC).", "Our DFT code, r²SCAN single point with density of states (10 atoms, 147 k-points, 1,176-point k-mesh for the density of states): 13 s on 16 vCPUs (AMD EPYC).", "Our DFT code, r²SCAN+SOC single point with density of states (10 atoms, 147 k-points, 1,176-point k-mesh for the density of states): 43 s on 16 vCPUs (AMD EPYC).", "Together these used 41 vCPU-minutes."]}}